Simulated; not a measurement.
{"formula": "Sc2MoRu3", "space_group": "Cmmm", "property": "Bader charges", "method": {"name": "r²SCAN, with Bader's analysis of the density", "program": "our DFT code", "known_error": "In our tests on over 100 crystals, our DFT code's and VASP's mean charges of an element differed by 0.01 e in the median, and by about 0.3 e at most, in perchlorates, where our DFT code's match a calculation with all the electrons."}, "notes": ["Sites are numbered by element in the order of the structure's list, and are given only where an element's atoms differ by 0.05 e or more.", "A Bader charge is not an oxidation state: in a salt it's usually smaller, and in an alloy it also counts how the atoms share the space.", "Our own script averages the atoms' charges, and gives any maximum of the density on a bond between two like atoms of a non-metal or metalloid to those atoms.", "Electrons between the atoms, as in an electride, count as an atom's unless the density has a maximum there."], "values": {"mean_charges_e": {"Sc": 1.52, "Mo": 0.62, "Ru": -1.22}, "charges_of_unlike_sites_e": {"Ru1": -1.0, "Ru2": -1.33}, "mean_basin_volumes_Å3": {"Sc": 9.7, "Mo": 14.4, "Ru": 20.2}}, "structure": {"cell": {"a": 4.497, "b": 13.391, "c": 3.136}, "sites": [["Sc", "4i", 0, 0.333, 0], ["Mo", "2a", 0, 0, 0], ["Ru", "2c", 0.5, 0, 0.5], ["Ru", "4j", 0, 0.1574, 0.5]], "relaxed_in": "r²SCAN", "starting_structure": "a calculated one from the Alexandria database"}, "ground_state": {"method": "r²SCAN", "program": "our DFT code", "energy_above_hull_meV_per_atom": 22, "magnetic_order": "none"}, "run_times": {"this_property": ["Our DFT code, r²SCAN single point with Bader charges (6 atoms, 936 k-points): 27 s on 4 vCPUs (AMD EPYC)."]}}